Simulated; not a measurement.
{"formula": "Fe2AlB2", "space_group": "Cmmm", "property": "pair of antisites", "of": {"defect": "Al and Fe on each other's sites", "charge": 0}, "method": {"name": "r²SCAN supercell, relaxed in a fixed cell", "program": "dft", "known_error": "It wasn't checked against measurement; in seven tests a larger cell changed it by up to 0.34 eV, and may change it by more where the two atoms aren't neighbours or leave their sites."}, "notes": ["Those differ slightly, which adds to the error of any difference between the runs, and can by itself fail a check.", "Two nearby atoms of unlike elements, from among Al, B and Fe, were exchanged in a ferromagnetic supercell of 100 atoms that repeats every 10.7 Å, and all atoms were relaxed in the fixed cell.", "The remaining notes are on the crystal's structure and ground state.", "r²SCAN puts the magnetic metals Cr, Fe and Co too low in energy beside many of their compounds, so one that has been made can seem unstable, most of all where that element is among its competing phases.", "r²SCAN can give a metal moments that are too large, or that the real one lacks, and can choose the wrong order."], "caution": "The crystal's structure or ground state is in some doubt; see the notes after the results.", "structure": {"cell": {"a": 2.89, "b": 10.939, "c": 2.864}, "sites": [["Fe", "4i", 0, 0.1472, 0], ["Al", "2c", 0.5, 0, 0.5], ["B", "4j", 0, 0.2943, 0.5]], "relaxed_in": "r²SCAN", "starting_structure": "a measured one from the Crystallography Open Database"}, "values": {"energy_to_exchange_two_nearby_atoms_eV": 1.98}, "ground_state": {"method": "r²SCAN", "program": "dft", "energy_above_hull_meV_per_atom": 5, "magnetic_order": "ferromagnetic"}, "notes_on_the_results": {"notes": ["The cheapest pair that stays exchanged is Al–Fe (2.59 Å), whose exchange takes 1.98 eV.", "The mean distance to the atoms that were nearest to each site goes from 2.25 to 2.24 Å with Fe on Al's site (2 B) and from 2.14 to 2.22 Å with Al on Fe's site (6 B).", "The exchanged atoms' moments: Fe +2.8 μB, against +1.6 on its own site. Each is counted in a sphere whose size follows the atom's shortest bond, so part of a change can come from that. It changes the crystal's net moment by +3.48 μB.", "A learned potential (PET-OMat) gave DFT its first guesses, and found no other low minimum by pushing the atoms around this pair, leaving aside any in which it goes back. Also relaxed: B–Fe (2.13 Å), 2.65 eV higher; B–Fe (3.60 Å), 4.15 eV higher. B–Fe (2.15 Å) doesn't count, since on relaxing one of the two atoms goes back to its own site. A further pair was relaxed only with that potential, which puts Al–B (2.25 Å) higher, though it can misrank them.", "The remaining notes are on the crystal's structure and ground state.", "The crystal lies 5 meV per atom above another structure of this formula, one from our own calculations in space group Pbam."]}, "run_times": {"this_property": ["The learned potential PET-OMat, relaxations of a supercell with an antisite pair, 2 runs (100 atoms): 48 s (1 defect position) and 57 s (4 defect positions) on 16 vCPUs (Intel Xeon).", "r²SCAN relaxation in a fixed cell, 7 runs (100 atoms, 16 k-points, spin-polarised): from 1.7 min (2 steps) to 6.5 min (10 steps) on 16 vCPUs (AMD EPYC), summing to 27 min.", "r²SCAN single point, 4 runs (spin-polarised): from 40 s (5 atoms, 3,840 k-points) to 2.2 min (100 atoms, 16 k-points) on 16 vCPUs (AMD EPYC), summing to 6.8 min.", "r²SCAN single point (5 atoms, 320 k-points, spin-polarised): 6 s on 4 vCPUs (AMD EPYC).", "r²SCAN single point, 2 runs (100 atoms, 192 k-points, spin-polarised): 9.5 to 10 min each on 32 vCPUs (AMD EPYC).", "r²SCAN single point (100 atoms, 16 k-points, spin-polarised): 7.3 min on 16 vCPUs (AMD EPYC).", "Together these used 22 vCPU-hours.", "Its runs, timed or not, include those on the perfect crystal."]}}